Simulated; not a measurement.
{"formula": "Ti", "space_group": "P6_3/mmc", "property": "relaxed structure and ground state", "method": {"name": "r²SCAN+D3", "program": "dft", "in_general": "The crystal is relaxed with density functional theory in a plane-wave PAW code, using r²SCAN+D3, with spin. That is r²SCAN, a meta-GGA functional, with the D3(BJ) correction for dispersion forces. DFT starts from a learned potential's guess (PET-MAD or PET-OMat) where that lies near the starting structure, and from the starting structure too where the guess goes far. A few collinear magnetic orders are tried wherever a moment survives, and the relaxation keeps the starting symmetry unless such an order lowers it. All this is at 0 K, for perfectly ordered crystals, without zero-point energy, spin–orbit coupling or a Hubbard U. D3 adds an attraction between pairs of atoms, whose strength goes by their elements and their numbers of neighbours. It is used with Becke–Johnson damping and without its three-body term. D4 has one, but its pair terms differ too, since they depend on charges and have other fitted numbers. In the binding between layers, chains or molecules, that difference outweighed the triples in about half of 38 crystals that we compared. For some elements the pairs' strength can change abruptly with the number of neighbours, which put steps of up to 75 meV per atom in the energies of their measured crystals as we scaled the cells. Such steps turned up with Cr, Mn, Fe, Co, Ni, Ge, Mo, Tc, Ru, Pd, In, Sn, W, Re, Tl and Pb, though seldom with some of them."}, "structure": {"cell": {"a": 2.913, "c": 4.601}, "sites": [["Ti", "2c", "1/3", "2/3", 0.25]], "relaxed_in": "r²SCAN+D3", "starting_structure": "a measured one from the Crystallography Open Database", "before_relaxation": {"space_group": "P6_3/mmc", "cell": {"a": 2.95, "c": 4.686}, "sites": [["Ti", "2c", "1/3", "2/3", 0.25]]}}, "values": {"volume_Å3_per_atom": 16.91, "density_g_per_cm3": 4.7, "formation_energy_eV_per_atom": 0.022, "band_gap_eV": 0.0, "magnetic_order": "none"}, "measured": ["Measured at an unlisted temperature: a = 2.950 Å and c = 4.686 Å (Acta Geologica Sinica 87, 1275, 2013; COD 9017383). The relaxed volume is 4.3% smaller."], "notes_on_the_results": {"notes": ["Relaxed Ti: space group P6_3/mmc, 2 atoms in the primitive cell, 16.91 Å³ per atom, 4.70 g/cm³", "Neighbours: Ti has 12 Ti (6 at 2.85 and 6 at 2.91 Å) [anticuboctahedron].", "Formation energy: 0.022 eV per atom, from ω-Ti (space group P6/mmm; r²SCAN+D3 puts this form 22 meV per atom lower than hcp Ti).", "Magnetism: no moments. No lower state came from starting with parallel spins.", "Band gap (r²SCAN+D3): none, so it is a metal. The density of states at the Fermi level, averaged over about 0.1 eV, is 0.79 per eV per atom."]}, "run_times": {"this_calculation": ["r²SCAN+D3 single point, 3 runs (2 atoms): from 2 s (320 k-points, spin-polarised) to 5 s (2,025 k-points, spin-polarised, light settings) on 4 vCPUs (AMD EPYC), summing to 9 s.", "r²SCAN+D3 relaxation, 2 runs (2 atoms): 9 s (3,179 k-points, 6 steps) and 12 s (7,935 k-points, 4 steps) on 4 vCPUs (AMD EPYC).", "r²SCAN+D3 single point with band energies (2 atoms, 1,764 k-points, bands at 424 k-points): 3 s on 4 vCPUs (AMD EPYC).", "s-dftd3, D3 dispersion energies at several volumes (2 atoms): 1 s on 4 vCPUs (AMD EPYC).", "Together these used 2.3 vCPU-minutes."]}}